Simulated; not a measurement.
{"formula": "CsRbSe3", "space_group": "Cmc2_1", "property": "band gap under pressure", "method": {"name": "r²SCAN+rVV10, from cells of slightly less and more volume with the shape and atoms relaxed, at 0 K", "program": "dft", "known_error": "In our tests of r²SCAN on nine mostly stiff crystals without moments, the gap's dE/d ln V was on average 1.0 eV from the measured one and its dE/dP 7 meV per GPa, though a soft crystal's error per GPa can be many times that."}, "caution": "Some of these results are doubtful; see the notes after them.", "structure": {"cell": {"a": 8.02, "b": 10.935, "c": 7.973}, "sites": [["Cs", "4a", 0, 0.0692, 0], ["Rb", "4a", 0, 0.4014, 0.2182], ["Se", "4a", 0, 0.2882, 0.6657], ["Se", "8b", 0.2313, 0.3331, 0.8427]], "relaxed_in": "r²SCAN+rVV10", "starting_structure": "a calculated one, made by putting other elements into a structure from the Materials Project or the Crystallography Open Database and relaxing it with the learned potential PET-OMat"}, "values": {"gap_slope_with_pressure_meV_per_GPa": 11.5, "gap_slope_with_log_volume_eV": -0.19, "least_direct_gap_slope_with_log_volume_eV": -0.51, "hydrostatic_bulk_modulus_GPa": 16.6}, "ground_state": {"method": "r²SCAN+rVV10", "program": "dft", "energy_above_hull_meV_per_atom": 0, "band_gap_eV": 1.06, "magnetic_order": "none"}, "notes_on_the_results": {"notes": ["With 2% less and more volume (steps of 0.02 in ln V), and the shape and atoms relaxed, the pressure changes by +0.35 and −0.32 GPa, which is a bulk modulus of 16.6 GPa. Each 1% of volume changes a by 0.28%, b by 0.24% and c by 0.49%.", "The r²SCAN+rVV10 gap changes by +4 meV when squeezed and by −4 meV when stretched, so dE/d ln V is −0.19 eV and dE/dP is 11.5 meV per GPa.", "The least direct gap changes by +10 meV when squeezed and by −10 meV when stretched, so its dE/d ln V is −0.51 eV and its dE/dP is 30.6 meV per GPa.", "A slope of under 1 eV in the volume is within the method's error, so even its sign is unsure.", "The remaining notes are on the crystal's structure and ground state.", "Learned potentials relaxed some other structures of this formula and put them higher, and DFT didn't calculate them, so one may still be lower.", "At its size, the gap in r²SCAN+rVV10 is typically 20 to 40% too narrow, by our tests, and can be under half the real one."]}, "run_times": {"this_property": ["r²SCAN+rVV10 relaxation in a fixed cell, 8 runs (10 atoms, 128 k-points): from 5 s (1 step) to 16 s (6 steps) on 16 vCPUs (AMD EPYC), summing to 79 s.", "r²SCAN+rVV10 single point with band energies, 2 runs (10 atoms, 32 k-points, bands at 38 k-points): 14 s each on 4 vCPUs (AMD EPYC).", "r²SCAN+rVV10 single point with band energies (10 atoms, 32 k-points, bands at 38 k-points): 6 s on 16 vCPUs (AMD EPYC).", "Together these used 25 vCPU-minutes."]}}